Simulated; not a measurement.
{"what": "The least recoil energy that knocks Si off a surface, as in sputtering and in the ion step of plasma atomic layer etching", "surface": "α-cristobalite SiO₂(101) with 4.9 F per nm², then modified (O replaced by 2 F: 1 in the cell, or 0.6 per nm²)", "kick": "It's given to the Si atom, and not to the ligands that hang on it, along the outward normal.", "series": "Other records change the material, its ending, the modifier, its coverage, the kicked atoms or the angle.", "method": "Born–Oppenheimer molecular dynamics in plane-wave PAW DFT, with r²SCAN in VASP, a cutoff of 400 eV and no dipole correction. It has Γ alone, Gaussian smearing of 0.08 eV, whose free energy it follows, and the PAW files F, H, O and Si.", "search": "The kicked atoms are given one common velocity, and the rest start still, at 0 K. Velocity Verlet moves them on VASP's forces, with no thermostat and a time step that keeps each move under about 0.1 Å. As bonds stretch, the electrons are solved again from spin-polarised starts, and a lower state is taken. A trial near the threshold then goes back to about where that state became the lower. The energy that it still gains is added to the outward motion of the kicked atoms and their ligands. A trial ends once the leading atom has turned back, or has come clear, with whatever it carries, by 2.5 Å more than the covalent radii's sum and at least 4 Å, or by 0.8 Å less once it's over the whole slab and pulled by under 0.2 eV/Å. One that does neither in 1.6 ps or 700 steps, or that nears the slab's next image, counts as not leaving. One that is clear counts as leaving if it has energy to spare. That is its kinetic energy along the normal, less the binding that remains and the numerical drift of the total energy, of which a hot molecule, or one with atoms that weren't kicked, is charged only its rise's share. The binding comes from the slab and the fragment calculated apart, each neutral and as it stands. Kicks are tried until one that takes it off and one that doesn't lie within 6%. That assumes that a stronger kick never does less, which can fail where the atom runs into others or can take them with it. Where that seemed likely, a weaker kick was tried too.", "limits": "This is one site and one direction, and counts only the first flight. What leaves is taken to be neutral, and the electrons stay in their lowest state that was found. Their total spin is free to change, which a real flight may be too quick for, and would then cost more. There are no vibrations, which would spread the threshold, and no spin–orbit coupling, which would lower it for a heavy open-shell atom. It isn't the ion energy at which sputtering begins, since an ion passes on only part of its energy, and that has to be turned outwards.", "check_against_measurements": "Three thresholds in r²SCAN were checked against electron-beam damage. A threshold's largest part is the energy to free an atom, which was checked by 24 elements' cohesive energies, without zero-point or spin–orbit terms. In r²SCAN those are a mean of 0.36 eV (6%) off, and the differences between elements 0.51 eV (25%), of which 94% have the right sign. The three thresholds meet the marks that were set beforehand, and those differences miss theirs, of 20%. Neither check has a surface of this sort, so it's unchecked.", "slab": "F₁₀H₈O₅₅Si₃₂, over 163 Å². The slab was cut from the bulk crystal, with two sheets of tetrahedra. Its lowest layers are held at the bulk's places, and their cut bonds are capped with H. Its top was annealed with the learned potential PET-MAD-S 1.6, and r²SCAN+rVV10 then chose among several forms. The modified layer is the lowest, in r²SCAN+rVV10 in our DFT code, of those that learned potentials proposed after 4,346 trial structures. A plasma leaves a layer that is less ordered, and often thicker. Its lattice is r²SCAN+rVV10's, from our DFT code. Its free atoms were relaxed in r²SCAN in VASP, to a largest force of 0.04 eV/Å.", "threshold_in_r²SCAN": {"eV": 19.8, "between_eV": [19.26, 20.26], "found": "as the middle of those two kicks, to within 2.5%", "the_Si_leaves_just_above_it_as": "SiF₂"}, "the_kicked_atoms": {"about": "In r²SCAN, before the kick. Bonds are judged by distance, up to 1.25 times the covalent radii's sum, but none is counted between a compound's cations, and only one for an H on a non-metal. Bader's charges scatter by about 0.1 e between like atoms.", "kicked_mass_Da": 28.1, "depth_of_the_Si_under_the_highest_atom_Å": 1.0, "bonds_to_the_rest_Å": {"Si–O": [1.6, 1.6], "Si–F": [1.57, 1.58]}, "in_the_way": "Going straight, a kicked Si would pass 1.22 Å from F 104. They're 1.58 Å apart at rest, and their covalent radii sum to 1.68. That atom is carried off too.", "Bader_charges_e": {"the_kicked_Si": 3.26, "mean_of_the_atoms_that_hold_it": {"F": -0.82, "O": -1.62}}, "the_slab's_gap_on_these_k_points_eV": 7.1}, "frozen_removal_energy": {"about": "The energy to take the kicked atoms far away with every atom frozen, theirs and the slab's, as single points on the r²SCAN structure. The slab and the free atoms are each neutral, and each the lowest that a few starting spins led to. The other methods start from r²SCAN's electronic states, and only rVV10 has long-range dispersion. Nothing relaxes, so it's more than a desorption energy.", "eV": {"r²SCAN": 22.98, "r²SCAN+rVV10": 23.1, "PBEsol": 23.21, "RPBE": 21.35, "HSE06": 22.75}, "the_methods": "agree that it costs energy", "spread_eV": 1.85, "spread_%_of_r²SCAN's": 8.1, "moments_in_r²SCAN_μB": {"free Si": 2, "the slab that is left": 4.0}}, "trials_in_r²SCAN": [{"kick_eV": 16.37, "outcome": "the Si turned back", "after_fs": 127, "steps_calculated": 70, "highest_rise_of_its_centre_with_any_ligands_still_near_it_Å": 1.79, "gained_by_changes_of_spin_state_eV": 0.02, "drift_of_the_total_energy_%_of_the_kick": 0.8}, {"kick_eV": 18.31, "outcome": "the Si turned back", "after_fs": 138, "steps_calculated": 77, "highest_rise_of_its_centre_with_any_ligands_still_near_it_Å": 2.01, "gained_by_changes_of_spin_state_eV": 0.03, "drift_of_the_total_energy_%_of_the_kick": 0.6}, {"kick_eV": 19.26, "outcome": "the Si turned back", "after_fs": 135, "steps_calculated": 80, "highest_rise_of_its_centre_with_any_ligands_still_near_it_Å": 2.26, "gained_by_changes_of_spin_state_eV": 0.04, "drift_of_the_total_energy_%_of_the_kick": 1.7}, {"kick_eV": 20.26, "outcome": "SiF₂ leaves", "after_fs": 96, "steps_calculated": 61, "highest_rise_of_its_centre_with_any_ligands_still_near_it_Å": 2.89, "kinetic_energy_along_the_normal_eV": 1.96, "binding_that_remains_eV": 0.05, "spare_eV": 1.87, "gained_by_changes_of_spin_state_eV": 0.05, "drift_of_the_total_energy_%_of_the_kick": 0.4}, {"kick_eV": 25.9, "outcome": "SiF₂ leaves, and is so stretched that it may come apart", "after_fs": 47, "steps_calculated": 44, "highest_rise_of_its_centre_with_any_ligands_still_near_it_Å": 2.18, "kinetic_energy_along_the_normal_eV": 6.37, "binding_that_remains_eV": 0.06, "spare_eV": 6.21, "gained_by_changes_of_spin_state_eV": 0.1, "drift_of_the_total_energy_%_of_the_kick": 0.7}, {"kick_eV": 32.47, "outcome": "SiF leaves, and is so stretched that it may come apart", "after_fs": 61, "steps_calculated": 64, "highest_rise_of_its_centre_with_any_ligands_still_near_it_Å": 3.94, "kinetic_energy_along_the_normal_eV": 8.32, "binding_that_remains_eV": 0.17, "spare_eV": 8.06, "gained_by_changes_of_spin_state_eV": 0.25, "drift_of_the_total_energy_%_of_the_kick": 0.4}], "the_slowest_flight_that_left": {"about": "In r²SCAN, after the kick of 20.26 eV. The rise, the kinetic energy and the pull are along the normal, for the centre of mass of the kicked atoms with any ligands that hung on them, less any that have broken away. Their moment is that within the PAW spheres, which hold only part of it.", "columns": ["fs", "rise_Å", "kinetic_energy_eV", "the_cell's_potential_energy_eV", "pull_back_eV_per_Å", "moment_μB"], "rows": [[11.41, 0.52, 5.43, 8.55, 5.03, 0.28], [25.78, 1.03, 3.67, 14.35, 2.18, 0.3], [42.79, 1.55, 2.79, 16.11, 1.47, 0.33], [61.05, 2.04, 2.21, 16.71, 0.83, 0.34], [80.34, 2.52, 2.0, 14.46, 0.21, 0.0]], "hardest_pull_eV_per_Å": 7.98, "at_a_rise_of_Å": 0.32, "as_SiF₂_comes_clear": {"angle_from_the_normal_deg": 16, "kinetic_energy_of_its_sideways_motion_eV": 0.16, "kinetic_energy_of_its_rotation_and_vibration_eV": 3.46, "kinetic_energy_of_the_slab_eV": 1.21, "largest_move_of_an_atom_of_the_slab_Å": 0.46}}, "least_energy_of_a_particle_that_could_give_the_kick": {"about": "By the kinematics of one elastic head-on collision, from the r²SCAN threshold. They hold only for one direct hit from behind the atom, as by an electron that has crossed a thin foil, and aren't thresholds for a plasma's ions.", "an_ion_eV": {"He": 45.2, "Ne": 20.3, "Ar": 20.4, "Kr": 26.3, "Xe": 34.0}, "an_electron_keV": 210.0}, "tests_of_the_method": {"The frozen removal energy in r²SCAN on a shifted 2×2 mesh": {"eV": 22.98, "difference_eV": 0.0, "difference_%": 0.0}}, "structure": {"about": "In Å, with atoms counted from 0.", "cell": [[12.857, 0.0, 0.0], [-2.052, 12.692, 0.0], [0.0, 0.0, 22.5]], "symbols": ["O", "O", "O", "O", "Si", "Si", "Si", "Si", "O", "O", "O", "O", "Si", "Si", "Si", "Si", "O", "O", "O", "O", "O", "O", "O", "O", "Si", "Si", "Si", "Si", "O", "O", "O", "O", "H", "H", "H", "H", "H", "H", "H", "H", "Si", "Si", "Si", "Si", "O", "O", "O", "O", "O", "O", "O", "O", "O", "O", "O", "O", "O", "O", "O", "O", "Si", "Si", "Si", "Si", "O", "O", "O", "Si", "Si", "Si", "Si", "O", "O", "O", "O", "O", "O", "O", "O", "Si", "Si", "Si", "Si", "O", "O", "O", "O", "Si", "Si", "Si", "Si", "O", "O", "O", "O", "F", "F", "F", "F", "F", "F", "F", "F", "F", "F"], "positions": [[7.535, 10.621, 3.332], [5.86, 1.102, 3.332], [11.262, 7.448, 3.332], [2.133, 4.275, 3.332], [8.264, 12.061, 3.355], [6.589, 2.542, 3.355], [-0.866, 8.888, 3.355], [2.862, 5.715, 3.355], [9.266, 0.518, 3.774], [5.539, 3.691, 3.774], [10.942, 10.037, 3.774], [1.812, 6.864, 3.774], [3.929, 9.813, 3.843], [2.254, 0.294, 3.843], [7.656, 6.64, 3.843], [11.383, 3.467, 3.843], [5.402, 9.162, 3.898], [1.675, 12.335, 3.898], [9.129, 5.989, 3.898], [0.0, 2.816, 3.898], [4.058, 11.358, 4.29], [2.383, 1.84, 4.29], [7.785, 8.186, 4.29], [11.512, 5.013, 4.29], [6.907, 9.536, 4.345], [5.232, 0.017, 4.345], [10.634, 6.363, 4.345], [1.505, 3.19, 4.345], [9.48, 12.096, 4.414], [7.806, 2.577, 4.414], [0.351, 8.923, 4.414], [4.078, 5.75, 4.414], [8.755, 12.333, 2.0], [7.08, 2.814, 2.0], [-0.375, 9.16, 2.0], [3.353, 5.987, 2.0], [3.405, 9.703, 2.474], [1.73, 0.184, 2.474], [7.132, 6.53, 2.474], [10.859, 3.357, 2.474], [9.106, 1.72, 4.848], [5.375, 4.89, 4.852], [10.779, 11.239, 4.848], [1.65, 8.065, 4.848], [2.951, 9.022, 4.862], [-0.773, 12.191, 4.863], [6.678, 5.846, 4.861], [10.408, 2.674, 4.862], [6.91, 10.154, 5.843], [5.26, 0.617, 5.846], [10.64, 6.975, 5.845], [1.532, 3.795, 5.848], [8.927, 1.142, 6.345], [5.182, 4.31, 6.346], [10.587, 10.667, 6.345], [1.464, 7.485, 6.343], [5.534, 8.532, 7.361], [1.896, 11.619, 7.387], [9.269, 5.328, 7.343], [0.267, 2.145, 7.429], [6.335, 9.935, 7.334], [4.693, 0.351, 7.325], [10.056, 6.738, 7.33], [0.969, 3.593, 7.345], [5.33, 11.132, 7.735], [9.04, 7.924, 7.733], [-0.129, 4.736, 7.679], [9.505, 1.328, 7.847], [5.751, 4.498, 7.849], [-1.696, 10.822, 7.85], [2.024, 7.622, 7.855], [10.976, 0.681, 7.976], [7.201, 3.806, 7.989], [-0.233, 10.151, 7.96], [3.491, 6.96, 7.979], [2.162, 9.171, 8.29], [-1.546, 12.37, 8.273], [5.927, 6.069, 8.203], [9.631, 2.887, 8.242], [5.004, 7.376, 8.346], [1.278, 10.507, 8.377], [8.717, 4.202, 8.351], [12.495, 1.024, 8.391], [7.541, 9.943, 8.406], [5.872, 0.461, 8.41], [11.251, 6.75, 8.415], [2.145, 3.754, 8.427], [5.145, 12.322, 8.813], [3.292, 3.688, 9.535], [8.859, 9.112, 8.81], [-0.289, 5.903, 8.785], [8.487, 0.584, 8.852], [4.752, 3.798, 8.89], [10.148, 10.07, 8.848], [1.004, 6.855, 8.832], [5.082, 7.913, 9.829], [1.324, 11.073, 9.848], [8.8, 4.761, 9.826], [12.539, 1.554, 9.877], [4.943, 11.716, 10.251], [3.197, 2.362, 10.371], [8.666, 8.515, 10.253], [-0.462, 5.27, 10.217], [3.619, 1.473, 7.635], [3.089, 4.888, 10.537]], "held_atoms": [0, 1, 2, 3, 4, 5, 6, 7, 8, 9, 10, 11, 12, 13, 14, 15, 16, 17, 18, 19, 20, 21, 22, 23, 24, 25, 26, 27, 28, 29, 30, 31, 32, 33, 34, 35, 36, 37, 38, 39], "kicked_atoms": [88], "direction_of_the_kick": [0, 0, 1], "moves_of_over_0.2_Å_by_the_end_of_the_trial_at_20.26_eV": {"O 58": [-0.34, 0.04, 0.05], "Si 68": [-0.14, 0.04, 0.19], "O 72": [-0.18, -0.09, 0.23], "O 77": [-0.08, 0.04, 0.2], "Si 81": [-0.18, 0.01, 0.12], "O 85": [-0.04, -0.22, -0.04], "Si 88": [1.05, 0.41, 3.23], "O 92": [0.08, 0.07, 0.45], "F 95": [-0.09, 0.16, 0.08], "F 100": [-0.12, -0.03, 2.6], "F 104": [0.12, -0.01, 2.68]}}, "run_times": ["r²SCAN relaxation in VASP (105 atoms): 702 s on 32 vCPUs (AMD EPYC).", "single point in VASP (r²SCAN), 7 runs (102 to 105 atoms): 95 to 1,662 s each on 32 vCPUs (AMD EPYC, Intel Xeon).", "single points of a free atom or molecule in VASP, in several spin states (r²SCAN), 4 runs (1 to 3 atoms): 33 to 111 s each on 16 vCPUs (AMD EPYC, Intel Xeon).", "a leg of a r²SCAN trajectory in VASP, 13 runs (105 atoms): 2,037 to 4,817 s each on 32 vCPUs (AMD EPYC, Intel Xeon).", "single points in VASP (r²SCAN, r²SCAN+rVV10, PBEsol, RPBE), 2 runs (104 to 105 atoms): 99 to 1,192 s each on 32 vCPUs (AMD EPYC).", "single points of a free atom or molecule in VASP, in several spin states (r²SCAN, r²SCAN+rVV10, PBEsol, RPBE) (1 atoms): 51 s on 16 vCPUs (AMD EPYC).", "r²SCAN single point in VASP, with Bader's charges by critic2 (105 atoms): 99 s on 32 vCPUs (AMD EPYC).", "single points in VASP (r²SCAN, HSE06), 2 runs (104 to 105 atoms): 471 to 1,486 s each on 32 vCPUs (Intel Xeon).", "single points of a free atom or molecule in VASP, in several spin states (r²SCAN, HSE06) (1 atoms): 46 s on 16 vCPUs (AMD EPYC)."]}